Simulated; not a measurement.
{"formula": "CsTl3Se2", "space_group": "C2/m", "property": "orbital make-up of the electronic states", "method": {"name": "r²SCAN+rVV10, with Löwdin's projections of the states", "program": "our DFT code", "known_error": "In our tests on 61 crystals, our DFT code and VASP agreed within 0.05 eV on a centre and 1 point on a share nine times in ten, but another choice of orbitals often changes a share by 10 to 60% of itself, and typically moves a centre by 0.1 eV, or by 0.3 for an early metal's d and 0.7 for a metal's p."}, "notes": ["Our DFT code projects the states on free atoms' orbitals, made orthogonal by Löwdin's method, and our own script averages over energy, so counts and shares are approximate.", "A shell's centre is the mean energy of the middle 80% of its filled states, over all its element's atoms, and its marks are the means around their 10% and 90% points. Its count includes its share of the bonds, so a formally empty shell has one too.", "Energies are from the valence-band top, and states are counted down to −17 eV. A shell may have gaps between its marks, so its centre is a mean and needn't be a level. Weight in a distant band can pull a mark far out, and the centre too.", "The shares of the highest filled and the lowest empty state are means over any states that are degenerate with them. Those within 0.3 eV can differ, since a flatter band nearby can outweigh that state.", "The rest of the states lies in shells that aren't named, such as most elements' outer s, or in no orbital, as between the atoms. Most metals' empty p shells aren't projected on, so their neighbours' counts and shares take in part of that weight.", "The empty d shell of Cs isn't projected on, so the other atoms' shares take in part of that weight.", "These states are calculated without spin–orbit coupling, which would split Cs 5p, Se 4p and Tl 6p.", "The remaining notes are on the crystal's structure and ground state.", "Without spin–orbit coupling, a narrow gap in r²SCAN+rVV10 of a compound of Sb, Te, Hg or Tl can be too wide as well as too narrow."], "values": {"filled_shells": {"Cs 5p": {"electrons_per_atom": 5.9, "centre_eV": -8.95, "lower_mark_eV": -9.2, "upper_mark_eV": -8.7}, "Tl 6s": {"electrons_per_atom": 1.7, "centre_eV": -5.05, "lower_mark_eV": -6.9, "upper_mark_eV": -0.9}, "Tl 6p": {"electrons_per_atom": 1.2, "centre_eV": null, "lower_mark_eV": null, "upper_mark_eV": -1.0}, "Se 4p": {"electrons_per_atom": 4.7, "centre_eV": -1.88, "lower_mark_eV": -4.8, "upper_mark_eV": -0.7}}, "shares_within_0.3_eV_of_the_valence_band_top_percent": {"Se 4p": 57, "Tl 6s": 28, "Tl 6p": 10, "the rest": 5}, "shares_within_0.3_eV_of_the_conduction_band_bottom_percent": {"Tl 6p": 67, "Se 4p": 14, "Tl 6s": 5, "the rest": 15}, "shares_of_the_highest_filled_state_percent": {"Se 4p": 44, "Tl 6s": 34, "Tl 6p": 18, "the rest": 4}, "shares_of_the_lowest_empty_state_percent": {"Tl 6p": 65, "Se 4p": 15, "Tl 6s": 4, "the rest": 15}}, "structure": {"cell": {"a": 19.009, "b": 4.328, "c": 10.511, "beta": 105.28}, "sites": [["Cs", "4i", 0.0964, 0, 0.1481], ["Tl", "4i", 0.0607, 0, 0.658], ["Tl", "4i", 0.2863, 0, 0.1165], ["Tl", "4i", 0.3409, 0, 0.5024], ["Se", "4i", 0.2368, 0, 0.6826], ["Se", "4i", 0.4391, 0, 0.1483]], "relaxed_in": "r²SCAN+rVV10", "starting_structure": "a calculated one from the Alexandria database"}, "ground_state": {"method": "r²SCAN+rVV10", "program": "our DFT code", "energy_above_hull_meV_per_atom": 13, "magnetic_order": "none"}, "notes_on_the_results": {"notes": ["Part of Tl 6p lies far down, among the s bands, which pull its lower mark down to −11.8 eV, and can pull its centre too, which comes out at −3.61 eV, so neither is given as a value.", "The highest energy at which Cs 5p holds most of the states is −8.63 eV, and the next band begins 1.65 eV above that."]}, "run_times": {"this_property": ["Our DFT code, r²SCAN+rVV10 single point with density of states (12 atoms, 147 k-points, 1,014-point k-mesh for the density of states): 2.4 min on 16 vCPUs (Intel Xeon)."]}}